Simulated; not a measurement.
{"formula": "K3O(NO2)", "space_group": "I4cm", "property": "lattice thermal conductivity", "of": {"temperature_K": 600}, "method": {"name": "the phonons' Boltzmann equation with three-phonon, four-phonon and isotope scattering, and wave-like tunnelling between branches, on forces from r²SCAN", "program": "The DFT code, phono3py 4.13 and FourPhonon 1.3, with our own scripts for the force constants", "known_error": "In our tests near 300 K, some in PBEsol, crystals that were too anharmonic for this method or had imaginary modes came out at 0.3 to 4 times the measured value."}, "notes": ["An element's sites are numbered in the order in which the structure lists them.", "Wavevectors q are in the reciprocal axes of the conventional cell."], "caution": "Some of these results are doubtful; see the notes after them.", "values": {"conductivity_W_per_m_K": null}, "structure": {"cell": {"a": 7.157, "c": 10.37}, "sites": [["K", "4a", 0, 0, 0], ["K", "8c", 0.1868, 0.6868, 0.2603], ["N", "4b", 0.5, 0, 0.0314], ["O", "4a", 0, 0, 0.2462], ["O", "8c", 0.1054, 0.6054, 0.9657]], "relaxed_in": "r²SCAN", "starting_structure": "a measured one from the Crystallography Open Database"}, "ground_state": {"method": "r²SCAN", "program": "dft", "energy_above_hull_meV_per_atom": 22, "magnetic_order": "none"}, "notes_on_the_results": {"notes": ["The conductivity isn't settled, since in displacements as large as thermal motion's at 600 K the cubic forces are 31.5% of the harmonic ones, and we trust force constants of the lattice at rest only up to 30%. The fitted force constants give no imaginary phonon.", "Its phonons' widths are on average 78.7% of their frequencies, counting none as over 100%, where we trust this perturbation theory only up to 8%. Without four-phonon scattering, whose calculated rates are unsure once they are so high, the mean width would be 14.1%. The solution itself came to 1.13 W/(m K), as a mean over directions. That and the figures below may be far off, and count as no values. In our tests, crystals that were too anharmonic mostly came out at 0.4 to 0.9 times their measured conductivities, but CuI at 4 times. The force constants were fitted to the forces in 100 randomly displaced supercells, with Born charges found by perturbation theory with r²SCAN.", "By direction, the solution came to 1.25 W/(m K) in the plane of a and b, and 0.90 along c.", "The heat capacity is 2.03 MJ/(m³ K). In displacements as large as classical thermal motion's, the cubic forces are 31% of the harmonic ones. The strongest bonds set that figure, which says little of a loosely held atom. Over all the modes, most of which carry little heat, the phonons' widths are on average 78.7% of their frequencies, and would be 14.1% without four-phonon scattering. Four-phonon collisions make 58% of the scattering of those that carry the heat.", "Half of the heat is carried by phonons below 43 cm⁻¹, and nine tenths below 287, in a spectrum that reaches 1250 and whose widest gap runs from 325 to 802. Half is carried by free paths of over 0.44 nm, in modes that hold 1.1% of the heat capacity. Half is carried by phonons that are faster than 2.1 km/s, and half by those that live longer than 0.22 ps. These medians follow whichever modes still carry the heat, so more scattering can raise them.", "By frequency, in steps of 50 cm⁻¹ from zero, the shares of the heat are 54, 7, 2, 10, 2, 20 and 5%. By branch, counted from the lowest at each wavevector, the first 6 carry 18, 25, 14, 0, 1 and 0%, and the other 36 together 42%.", "These are the 8 modes with the largest shares of the heat on this mesh of 490 wavevectors, each with its number of equivalent wavevectors, its frequency, speed and lifetime, and their joint share: branch 3 at q = (1/7, 0, 0), ×4, 26 cm⁻¹, 3.9 km/s, 0.99 ps, 5.2%; branch 2 at q = (1/7, 0, 0), ×4, 17 cm⁻¹, 2.4 km/s, 2.2 ps, 4.4%; branch 2 at q = (1/7, 0, 1/5), ×8, 23 cm⁻¹, 2.4 km/s, 1.2 ps, 4.0%; branch 1 at q = (1/7, 0, 1/5), ×8, 22 cm⁻¹, 2.3 km/s, 1.2 ps, 3.6%; branch 3 at q = (0, 0, 1/5), ×2, 32 cm⁻¹, 4.6 km/s, 0.93 ps, 3.3%; branch 1 at q = (1/7, 0, 0), ×4, 15 cm⁻¹, 2.2 km/s, 1.8 ps, 3.0%; branch 3 at q = (1/7, 1/7, 0), ×4, 40 cm⁻¹, 3.9 km/s, 0.55 ps, 2.5%; branch 2 at q = (1/7, 1/7, 1/5), ×8, 30 cm⁻¹, 2.4 km/s, 0.73 ps, 2.2%. The modes nearest Γ also stand for the longer waves that the mesh misses, so their shares, and those of the lowest frequencies, depend on the mesh. The four-phonon rates are sampled at random, so the lifetime and share of a mode that is scattered mostly that way can be far off.", "It would be 150% higher without four-phonon scattering, the same with one isotope of each element, and the same by relaxation times, which treat every collision as resisting the flow. The rise without four-phonon scattering is more than those collisions' share suggests, partly since it rests on modes with little other scattering, which are sampled coarsely. Tunnelling between modes gives 94% of it, or 1.1 W/(m K), which is left out of the shares of the heat above. In grains of 100 nm, whose walls scatter every phonon, it is 1.13 W/(m K), or 100% as much. That includes 1.1 W/(m K) of tunnelling, which was calculated again with the walls' scattering added to the modes' widths. Of the heat in those grains, tunnelling aside, half is carried below 44 cm⁻¹ and nine tenths below 288, and the lowest three branches carry 55%. With tunnelling, the conductivity within such a grain is 1.25 W/(m K) along a, 1.25 along b and 0.89 along c. Tunnelling isn't calculated again for the mean values without four-phonon scattering and with one isotope of each element, but is held at 1.1 W/(m K).", "By the fitted force constants, the lowest optical mode at Γ is 50 cm⁻¹, with 93% of its kinetic energy on K (56% on K2 and 36% on K1); and the lowest mode of the waves that double the cell, at q = (1/2, 1/2, 0), is 44 cm⁻¹, moving the atoms mostly perpendicular to c, with 71% of its kinetic energy on K (44% on K1 and 27% on K2) and 29% on O (17% on O2 and 12% on O1). A mode can be low because its atoms are heavy, so these shares needn't show which atom is held most loosely.", "At 600 K its phonons are strongly damped. Heat then also shifts their frequencies, which is left out, and can change the value by a third or more. The widths and the four-phonon share may be too high, and the conductivity too low, since the crystal has stiff bonds, with phonons up to 1250 cm⁻¹, and where such bonds swing, as in a molecular ion, this method can overstate four-phonon scattering.", "A separate calculation of its harmonic spectrum, by frozen waves, found no imaginary mode at its own wavevectors.", "The remaining notes are on the crystal's structure and ground state.", "In r²SCAN, a gap as narrow as this crystal's is often half the real one, or less."]}, "run_times": {"this_property": ["Drawing of randomly displaced supercells: 1 s on 4 vCPUs (AMD EPYC).", "r²SCAN single point, 104 runs: from 15 s (42 atoms, 24 k-points) to 1.7 min (70 atoms, 50 k-points) on 16 vCPUs (AMD EPYC), summing to 51 min.", "r²SCAN DFPT permittivity and Born charges with their ground state (14 atoms, 144 k-points, further k-points of its own for the field's response): 37 s on 16 vCPUs (AMD EPYC).", "phono3py and FourPhonon, phonon Boltzmann transport with three-phonon scattering and randomly sampled four-phonon processes, after a fit of force constants to given forces (14 atoms, 490 three-phonon q-points): 3.2 min on 16 vCPUs (AMD EPYC).", "Together these used 15 vCPU-hours."]}}